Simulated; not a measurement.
{"formula": "K3NaW2O8", "space_group": "C2/c", "property": "phonon spectrum", "method": {"name": "harmonic phonons by finite displacements in r²SCAN", "program": "The DFT code for the forces and phonopy 4.13 for the interpolation, with our own scripts for the force constants and sums", "known_error": "In our tests of r²SCAN on insulators without moments, the highest optical frequency at Γ, without any longitudinal shift, was typically 1.3% from the measured one (91 crystals) and the entropy at 298 K 1.2% (62), with nine in ten within about 6 and 4%, but one soft polar mode was 30% too low."}, "notes": ["The force constants are from frozen waves at 6 distinct wavevectors, on a superlattice that is at least 12 Å across.", "The LO–TO splitting is from Born charges and ε∞ found by perturbation theory with r²SCAN.", "The sums over the modes are given whether or not the crystal survives to each temperature, and leave out anharmonicity and thermal expansion.", "An instability between the calculated wavevectors could be missed, as could a weak one to a uniform strain.", "The Debye temperature is that of a Debye spectrum with the same mean frequency, and can lie far from the usual one, which rests on the sound waves.", "The dispersion's lines are in the reciprocal axes of the conventional cell, and run from Γ up to the wave that doubles the primitive cell. A point with * is interpolated, which is least sure for the lowest branches, and can make a real mode imaginary. At ζ = 0 the longitudinal modes have their shift for that direction.", "Wavevectors q are in the reciprocal axes of the conventional cell.", "The values leave out spin–orbit coupling.", "The remaining notes are on the crystal's structure and ground state.", "In a wide-gap oxide of Ti, V, Nb, Ta, Mo or W, the gap in r²SCAN is typically 0 to 15% below the measured edge of absorption, by our tests."], "values": {"has_imaginary_modes": false, "highest_frequency_cm-1": 951, "optical_frequencies_at_gamma_cm-1": [29, 35, 36, 38, 43, 53, 57, 57, 59, 63, 65, 70, 75, 75, 79, 81, 85, 94, 101, 102, 103, 105, 105, 106, 107, 108, 111, 112, 114, 117, 120, 137, 140, 148, 158, 172, 174, 174, 180, 182, 185, 200, 201, 204, 209, 281, 287, 292, 298, 309, 310, 319, 323, 327, 327, 327, 331, 332, 333, 343, 343, 345, 346, 352, 364, 829, 830, 832, 834, 837, 837, 840, 842, 861, 868, 871, 918, 948, 948, 950, 951], "frequencies_at_zone_boundary_cm-1": {"q = (0, 0, 1/2)": [18, 18, 21, 21, 40, 40, 45, 45, 51, 51, 60, 60, 63, 63, 71, 71, 78, 78, 82, 82, 100, 100, 101, 101, 103, 103, 106, 106, 110, 110, 114, 114, 117, 117, 138, 138, 157, 157, 173, 173, 179, 179, 185, 185, 201, 201, 214, 214, 284, 284, 295, 295, 310, 310, 322, 322, 326, 326, 333, 333, 333, 333, 343, 343, 348, 348, 362, 362, 830, 830, 833, 833, 837, 837, 842, 842, 870, 870, 918, 918, 948, 948, 951, 951], "q = (1/2, 1/2, 1/2)": [24, 35, 39, 47, 52, 52, 59, 60, 66, 67, 72, 74, 75, 79, 82, 82, 90, 91, 92, 96, 97, 101, 102, 106, 106, 109, 110, 113, 114, 118, 126, 130, 132, 136, 137, 137, 154, 154, 170, 173, 175, 180, 187, 189, 196, 200, 205, 213, 280, 282, 302, 303, 306, 312, 315, 319, 322, 324, 324, 328, 329, 332, 337, 338, 346, 351, 354, 357, 825, 833, 840, 840, 844, 850, 858, 860, 862, 871, 896, 898, 947, 947, 948, 948], "q = (1/2, 1/2, 0)": [26, 29, 40, 41, 44, 52, 53, 60, 71, 72, 72, 75, 78, 79, 81, 84, 90, 90, 93, 95, 99, 102, 102, 104, 104, 106, 110, 114, 116, 123, 125, 129, 132, 137, 137, 137, 153, 160, 161, 175, 176, 182, 186, 188, 195, 200, 205, 212, 280, 282, 301, 303, 306, 312, 316, 318, 322, 323, 326, 327, 329, 335, 337, 339, 340, 349, 358, 358, 825, 833, 840, 840, 847, 849, 853, 860, 862, 873, 894, 900, 947, 947, 948, 948], "q = (1, 0, 0)": [33, 34, 39, 48, 52, 53, 54, 54, 61, 72, 73, 76, 78, 81, 81, 91, 92, 93, 96, 98, 103, 103, 105, 108, 109, 111, 114, 117, 118, 119, 126, 131, 132, 138, 140, 144, 147, 153, 165, 176, 179, 180, 180, 186, 194, 195, 209, 213, 289, 291, 297, 302, 306, 306, 313, 313, 318, 323, 328, 328, 331, 333, 333, 339, 343, 348, 351, 358, 831, 833, 840, 841, 849, 851, 852, 854, 866, 870, 895, 899, 946, 946, 948, 949], "q = (1, 0, 1/2)": [39, 39, 44, 44, 52, 52, 54, 54, 68, 68, 71, 71, 81, 81, 85, 85, 93, 93, 96, 96, 100, 100, 107, 107, 111, 111, 116, 116, 118, 118, 128, 128, 136, 136, 142, 142, 147, 147, 173, 173, 179, 179, 185, 185, 194, 194, 211, 211, 290, 290, 300, 300, 308, 308, 309, 309, 322, 322, 327, 327, 334, 334, 335, 335, 346, 346, 354, 354, 832, 832, 840, 840, 848, 848, 856, 856, 868, 868, 897, 897, 946, 946, 948, 948]}, "dispersion_cm-1": {"(ζ, 0, 0)": {"ζ = 0": [0, 0, 0, 29, 35, 37, 38, 43, 53, 57, 57, 59, 63, 65, 70, 75, 76, 81, 85, 88, 94, 101, 103, 104, 105, 105, 107, 108, 111, 112, 114, 117, 120, 134, 137, 140, 148, 158, 172, 174, 176, 180, 182, 186, 201, 203, 209, 213, 281, 292, 299, 301, 309, 310, 320, 323, 327, 327, 327, 331, 333, 338, 343, 343, 345, 346, 352, 363, 829, 830, 832, 834, 837, 839, 842, 861, 868, 871, 894, 918, 948, 948, 950, 951], "ζ = 1/2*": [23, 27, 31, 41, 43, 47, 51, 54, 56, 66, 67, 73, 74, 77, 79, 83, 85, 87, 87, 94, 97, 100, 101, 104, 105, 107, 110, 111, 112, 112, 121, 122, 128, 135, 140, 141, 146, 154, 168, 174, 178, 181, 182, 186, 200, 200, 208, 213, 291, 292, 295, 299, 308, 312, 315, 318, 324, 325, 327, 331, 332, 334, 338, 343, 344, 347, 349, 356, 832, 832, 837, 839, 840, 847, 851, 860, 864, 864, 897, 906, 947, 947, 949, 950], "ζ = 1": [33, 34, 39, 48, 52, 53, 54, 54, 61, 72, 73, 76, 78, 81, 81, 91, 92, 93, 96, 98, 103, 103, 105, 108, 109, 111, 114, 117, 118, 119, 126, 131, 132, 138, 140, 144, 147, 153, 165, 176, 179, 180, 180, 186, 194, 195, 209, 213, 289, 291, 297, 302, 306, 306, 313, 313, 318, 323, 328, 328, 331, 333, 333, 339, 343, 348, 351, 358, 831, 833, 840, 841, 849, 851, 852, 854, 866, 870, 895, 899, 946, 946, 948, 949]}, "(0, ζ, 0)": {"ζ = 0": [0, 0, 0, 29, 35, 36, 38, 43, 53, 57, 57, 60, 63, 65, 70, 75, 76, 79, 81, 85, 94, 101, 102, 103, 105, 106, 107, 108, 111, 112, 114, 116, 120, 120, 140, 147, 148, 158, 172, 174, 174, 182, 185, 191, 200, 204, 205, 214, 281, 287, 292, 308, 309, 315, 319, 323, 327, 327, 327, 331, 332, 340, 343, 343, 345, 346, 352, 364, 829, 830, 832, 834, 837, 838, 839, 861, 868, 871, 899, 918, 948, 948, 950, 951], "ζ = 1/2*": [30, 44, 49, 50, 52, 56, 59, 62, 67, 72, 73, 74, 76, 77, 81, 82, 85, 85, 91, 91, 98, 99, 105, 105, 106, 106, 108, 116, 117, 118, 124, 125, 129, 132, 139, 141, 154, 159, 162, 173, 178, 182, 182, 189, 199, 201, 208, 209, 280, 284, 301, 302, 310, 312, 317, 318, 321, 322, 324, 330, 331, 333, 333, 343, 345, 348, 352, 357, 828, 832, 837, 838, 846, 854, 857, 860, 863, 867, 893, 900, 946, 947, 948, 948], "ζ = 1": [33, 34, 39, 48, 52, 53, 54, 54, 61, 72, 73, 76, 78, 81, 81, 91, 92, 93, 96, 98, 103, 103, 105, 108, 109, 111, 114, 117, 118, 119, 126, 131, 132, 138, 140, 144, 147, 153, 165, 176, 179, 180, 180, 186, 194, 195, 209, 213, 289, 291, 297, 302, 306, 306, 313, 313, 318, 323, 328, 328, 331, 333, 333, 339, 343, 348, 351, 358, 831, 833, 840, 841, 849, 851, 852, 854, 866, 870, 895, 899, 946, 946, 948, 949]}, "(0, 0, ζ)": {"ζ = 0": [0, 0, 0, 29, 35, 38, 38, 43, 53, 57, 57, 59, 63, 67, 70, 75, 77, 81, 81, 85, 94, 101, 102, 103, 105, 105, 106, 107, 108, 112, 112, 114, 117, 120, 137, 140, 156, 158, 172, 174, 174, 180, 182, 188, 201, 201, 209, 220, 281, 288, 292, 299, 309, 310, 321, 323, 327, 327, 331, 332, 333, 335, 343, 343, 346, 352, 361, 363, 829, 830, 832, 834, 837, 837, 842, 843, 868, 871, 918, 919, 948, 948, 951, 951], "ζ = 1/4*": [9, 10, 23, 25, 30, 37, 42, 46, 55, 57, 57, 59, 64, 66, 68, 70, 75, 81, 82, 86, 97, 100, 102, 102, 103, 104, 106, 107, 108, 111, 113, 114, 115, 120, 137, 139, 157, 158, 172, 174, 176, 181, 182, 187, 201, 201, 210, 218, 282, 286, 293, 298, 309, 310, 321, 323, 326, 327, 332, 332, 333, 334, 343, 343, 346, 351, 361, 363, 829, 830, 833, 833, 837, 837, 842, 843, 869, 871, 918, 918, 948, 948, 951, 951], "ζ = 1/2": [18, 18, 21, 21, 40, 40, 45, 45, 51, 51, 60, 60, 63, 63, 71, 71, 78, 78, 82, 82, 100, 100, 101, 101, 103, 103, 106, 106, 110, 110, 114, 114, 117, 117, 138, 138, 157, 157, 173, 173, 179, 179, 185, 185, 201, 201, 214, 214, 284, 284, 295, 295, 310, 310, 322, 322, 326, 326, 333, 333, 333, 333, 343, 343, 348, 348, 362, 362, 830, 830, 833, 833, 837, 837, 842, 842, 870, 870, 918, 918, 948, 948, 951, 951]}}, "density_of_states": {"bin_width_cm-1": 50, "percent_of_modes": [6, 20, 17, 10, 4, 3, 18, 2, 0, 0, 0, 0, 0, 0, 0, 0, 7, 7, 5, 0]}, "mean_frequency_cm-1": 308, "mean_frequency_by_element_cm-1": {"K": 120, "Na": 187, "W": 189, "O": 423}, "debye_temperature_of_the_mean_frequency_K": 591, "widest_gap_cm-1": 461, "branch_groups": [{"branches": 48, "range_cm-1": [0, 220], "kinetic_energy_percent": {"K": 37, "O": 32, "W": 19, "Na": 12}}, {"branches": 20, "range_cm-1": [280, 364], "kinetic_energy_percent": {"O": 91}}, {"branches": 10, "range_cm-1": [825, 873], "kinetic_energy_percent": {"O": 89, "W": 11}}, {"branches": 2, "range_cm-1": [888, 919], "kinetic_energy_percent": {"O": 89, "W": 11}}, {"branches": 4, "range_cm-1": [945, 951], "kinetic_energy_percent": {"O": 100}}], "zero_point_energy_meV_per_atom": 57.3, "vibrational_free_energy_meV_per_atom": {"50 K": 57, "100 K": 52, "200 K": 35, "298 K": 9, "600 K": -108, "1000 K": -320}, "vibrational_entropy_J_per_K_mol_atoms": {"50 K": 4.4, "100 K": 11.2, "200 K": 21.7, "298 K": 29.2, "600 K": 44.4, "1000 K": 56.5}, "isochoric_heat_capacity_J_per_K_mol_atoms": {"50 K": 7.1, "100 K": 12.6, "200 K": 17.6, "298 K": 20.0, "600 K": 23.1, "1000 K": 24.2}, "isochoric_specific_heat_at_298_K_J_per_g_K": 0.44, "mean_on_site_force_constant_N_per_m": {"K": 38, "Na": 50, "W": 1084, "O": 265}, "rms_displacement_along_one_axis_at_298_K_Å": {"K": 0.158, "Na": 0.126, "W": 0.113, "O": 0.174}, "rms_displacement_along_one_axis_at_0_K_Å": {"K": 0.066, "Na": 0.066, "W": 0.036, "O": 0.075}, "rms_displacement_by_axis_at_298_K_Å": {"K": {"a": 0.178, "b": 0.156, "c": 0.135}, "Na": {"a": 0.122, "b": 0.127, "c": 0.13}, "W": {"a": 0.121, "b": 0.114, "c": 0.102}, "O": {"a": 0.192, "b": 0.17, "c": 0.158}}}, "structure": {"cell": {"a": 10.406, "b": 6.04, "c": 15.212, "beta": 90.62}, "sites": [["K", "4e", 0, 0.066, 0.25], ["K", "8f", 0.173, 0.4726, 0.9155], ["Na", "4a", 0, 0, 0], ["W", "8f", 0.1613, 0.4751, 0.6391], ["O", "8f", 0.0721, 0.2257, 0.6243], ["O", "8f", 0.0795, 0.3111, 0.0801], ["O", "8f", 0.1759, 0.4401, 0.2505], ["O", "8f", 0.1858, 0.0529, 0.4116]], "relaxed_in": "r²SCAN", "starting_structure": "a measured one from the Crystallography Open Database"}, "ground_state": {"method": "r²SCAN", "program": "dft", "energy_above_hull_meV_per_atom": 4, "magnetic_order": "none"}, "notes_on_the_results": {"notes": ["The optical frequencies at Γ are without the shift of the longitudinal modes, which takes none above the highest.", "The zone's boundary is listed only where a wave doubles the cell. The softest mode there has 58% of its kinetic energy on W, 20% on O and 18% on K, and moves the atoms mostly along a."]}, "run_times": {"this_property": ["r²SCAN single point (28 atoms, 32 k-points): 35 s on 4 vCPUs (AMD EPYC).", "r²SCAN single point, 200 runs: from 8 s (28 atoms, 32 k-points) to 33 s (56 atoms, 16 k-points) on 16 vCPUs (AMD EPYC), summing to 69 min.", "r²SCAN DFPT permittivity and Born charges with their ground state (28 atoms, 24 k-points, further k-points of its own for the field's response): 22 s on 16 vCPUs (AMD EPYC).", "phonopy, phonon spectrum and thermal properties from given force constants (28 atoms): 8 s on 4 vCPUs (AMD EPYC).", "phonopy, phonon density of states from given force constants (28 atoms): 4 s on 4 vCPUs (AMD EPYC).", "phonopy, phonon dispersion from given force constants (28 atoms): 2 s on 4 vCPUs (AMD EPYC).", "Together these used 18 vCPU-hours."]}}